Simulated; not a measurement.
{"formula": "Sr5Sn2P6", "space_group": "Pbam", "property": "orbital make-up of the electronic states", "method": {"name": "r²SCAN+rVV10, with Löwdin's projections of the states", "program": "our DFT code", "known_error": "In our tests on 61 crystals, our DFT code and VASP agreed within 0.05 eV on a centre and 1 point on a share nine times in ten, but another choice of orbitals often changes a share by 10 to 60% of itself, and typically moves a centre by 0.1 eV, or by 0.3 for an early metal's d and 0.7 for a metal's p."}, "notes": ["Our DFT code projects the states on free atoms' orbitals, made orthogonal by Löwdin's method, and our own script averages over energy, so counts and shares are approximate.", "A shell's centre is the mean energy of the middle 80% of its filled states, over all its element's atoms, and its marks are the means around their 10% and 90% points. Its count includes its share of the bonds, so a formally empty shell has one too.", "Energies are from the valence-band top, and states are counted down to −17 eV. A shell may have gaps between its marks, so its centre is a mean and needn't be a level. Weight in a distant band can pull a mark far out, and the centre too.", "The shares of the highest filled and the lowest empty state are means over any states that are degenerate with them. Those within 0.3 eV can differ, since a flatter band nearby can outweigh that state.", "The rest of the states lies in shells that aren't named, such as most elements' outer s, or in no orbital, as between the atoms. Most metals' empty p shells aren't projected on, so their neighbours' counts and shares take in part of that weight.", "The empty d shell of Sr is projected on for the shares, and not for the counts.", "The d shell of Sr is wide enough to take in part of the neighbours' states, so its weight in the filled states can be too high.", "These states are calculated without spin–orbit coupling, which would split Sn 5p.", "The remaining notes are on the crystal's structure and ground state.", "A crystal with this formula and space group has been made, but this one began from another, predicted structure, and needn't have the same arrangement of atoms."], "caution": "The crystal's structure or ground state is in some doubt; see the notes after the results.", "values": {"filled_shells": {"Sn 5s": {"electrons_per_atom": 1.3, "centre_eV": -8.28, "lower_mark_eV": -11.4, "upper_mark_eV": -5.6}, "Sn 5p": {"electrons_per_atom": 2.4, "centre_eV": null, "lower_mark_eV": null, "upper_mark_eV": -2.2}, "P 3p": {"electrons_per_atom": 4.4, "centre_eV": -1.86, "lower_mark_eV": -4.1, "upper_mark_eV": -0.6}}, "shares_within_0.3_eV_of_the_valence_band_top_percent": {"P 3p": 80, "Sr 4d": 12, "Sn 5p": 2, "Sn 5s": 1, "the rest": 5}, "shares_within_0.3_eV_of_the_conduction_band_bottom_percent": {"P 3p": 26, "Sr 4d": 24, "Sn 5s": 22, "Sn 5p": 11, "the rest": 18}, "shares_of_the_highest_filled_state_percent": {"P 3p": 90, "Sr 4d": 8, "the rest": 2}, "shares_of_the_lowest_empty_state_percent": {"Sr 4d": 25, "Sn 5s": 23, "P 3p": 19, "Sn 5p": 11, "the rest": 23}}, "structure": {"cell": {"a": 11.664, "b": 14.408, "c": 4.137}, "sites": [["Sr", "2a", 0, 0, 0], ["Sr", "4g", 0.0741, 0.2476, 0], ["Sr", "4g", 0.1595, 0.5064, 0], ["Sn", "4h", 0.1755, 0.7183, 0.5], ["P", "4g", 0.1793, 0.8285, 0], ["P", "4h", 0.0064, 0.613, 0.5], ["P", "4h", 0.1602, 0.0997, 0.5]], "relaxed_in": "r²SCAN+rVV10", "starting_structure": "a calculated one from the Alexandria database"}, "ground_state": {"method": "r²SCAN+rVV10", "program": "our DFT code", "energy_above_hull_meV_per_atom": 13, "magnetic_order": "none"}, "notes_on_the_results": {"notes": ["Part of Sn 5p lies far down, among the s bands, which pull its lower mark down to −9.8 eV, and can pull its centre too, which comes out at −4.58 eV, so neither is given as a value.", "The remaining notes are on the crystal's structure and ground state.", "The crystal lies 13 meV per atom above another structure of this formula, one from the Materials Project in space group Pbam too but with its atoms arranged differently.", "In r²SCAN+rVV10, a gap as narrow as this crystal's is often half the real one, or less."]}, "run_times": {"this_property": ["Our DFT code, r²SCAN+rVV10 single point with density of states, 2 runs (26 atoms, 63 k-points, 280-point k-mesh for the density of states): 73 to 83 s each on 16 vCPUs (AMD EPYC).", "Of these, the runs added for the analysis of the shells (methods run: r²SCAN+rVV10) used 22 vCPU-minutes.", "Of these, the runs added for the analysis of the band edges (methods run: r²SCAN+rVV10) used 19 vCPU-minutes.", "A calculation may also rest on runs that weren't added for it."]}}